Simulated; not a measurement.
{"formula": "Sc5Rh4Al", "space_group": "P4/mmm", "property": "electric field gradients and quadrupole couplings", "method": {"name": "r²SCAN", "program": "dft", "known_error": "In our tests on 74 crystals, 83 quadrupole couplings of various elements lay typically 10% from the measured ones, and within 25% four times in five, though small ones can be far off."}, "notes": ["The gradients are for atoms at rest. Vzz is the tensor's principal value of largest size. A coupling is the size of eQVzz/h, for the isotope's tabulated quadrupole moment Q (Stone, IAEA, INDC(NDS)-0833, 2021). A site's number counts its element's sites in the structure's order."], "caution": "Some of these results are doubtful; see the notes after them.", "structure": {"cell": {"a": 3.234, "c": 16.351}, "sites": [["Sc", "1a", 0, 0, 0], ["Sc", "2g", 0, 0, 0.1952], ["Sc", "2g", 0, 0, 0.3891], ["Rh", "2h", 0.5, 0.5, 0.0978], ["Rh", "2h", 0.5, 0.5, 0.2949], ["Al", "1d", 0.5, 0.5, 0.5]], "relaxed_in": "r²SCAN", "starting_structure": "a calculated one from the Open Quantum Materials Database"}, "values": {"sites": {"Sc1": {"Vzz_1e21_V_per_m2": 0.24, "asymmetry": 0.0, "isotope": "45Sc", "quadrupole_coupling_size_MHz": 1.25, "highest_NQR_line_MHz": 0.269}, "Sc2": {"Vzz_1e21_V_per_m2": 0.02}, "Sc3": {"Vzz_1e21_V_per_m2": 0.55, "asymmetry": 0.0, "isotope": "45Sc", "quadrupole_coupling_size_MHz": 2.92, "highest_NQR_line_MHz": 0.627}, "Rh1": {"Vzz_1e21_V_per_m2": -1.36, "asymmetry": 0.0}, "Rh2": {"Vzz_1e21_V_per_m2": -1.66, "asymmetry": 0.0}, "Al": {"Vzz_1e21_V_per_m2": 0.06, "asymmetry": 0.0, "Vzz_axis": "along c", "isotope": "27Al", "quadrupole_coupling_size_MHz": 0.202, "highest_NQR_line_MHz": 0.061}}}, "ground_state": {"method": "r²SCAN", "program": "dft", "energy_above_hull_meV_per_atom": 12, "magnetic_order": "none"}, "notes_on_the_results": {"notes": ["By Löwdin's projections, Al's p orbital along the axis of Vzz holds 0.94 electrons, and the two across it 0.85 each on average. These counts move charge from anions to cations, so they compare only between sites with like neighbours, and to about 0.03 electron. In our tests an imbalance of under 0.2 electron followed the gradient poorly.", "At Sc1, Sc2, Sc3, Rh1 and Rh2, a coarser mesh of k-points may change the gradient by up to a quarter, or by 0.04 × 10²¹ V/m² where it is small.", "At Sc2 the asymmetry comes out as 0.00, and 45Sc's coupling and highest NQR line as 0.111 and 0.024 MHz. Only Vzz is given as a value, and it shows only that the gradient is near zero, since in a metal so small a one may be mostly the k-mesh's noise."]}, "run_times": {"this_property": ["r²SCAN single point with electric field gradients, 2 runs (10 atoms): 9 s (1,176 k-points) and 13 s (2,352 k-points) on 16 vCPUs (AMD EPYC).", "r²SCAN single point (10 atoms, 484 k-points): 24 s on 4 vCPUs (AMD EPYC).", "Together these used 7.5 vCPU-minutes."]}}